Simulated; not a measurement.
{"formula": "YAgAuZn", "space_group": "F-43m", "property": "Mössbauer parameters", "of": {"nucleus": "197Au"}, "method": {"name": "r²SCAN", "program": "dft", "known_error": "In our tests on ten salts, and no alloy, its splittings missed the measured ones by 0.4 mm/s on average, and by as much where they were small."}, "notes": ["The parameters are for atoms at rest. They are calculated with harder PAW data than usual. Velocities are for the γ ray of 77.3 keV.", "The line was fitted to shifts from −1.47 to +2.45 mm/s, so one outside that range may be further off.", "The values leave out spin–orbit coupling."], "values": {"sites": {"Au": {"isomer_shift_mm_per_s": null, "quadrupole_splitting_mm_per_s": 0}}}, "structure": {"cell": {"a": 6.774}, "sites": [["Y", "4a", 0, 0, 0], ["Ag", "4c", 0.25, 0.25, 0.25], ["Au", "4d", 0.75, 0.75, 0.75], ["Zn", "4b", 0.5, 0.5, 0.5]], "relaxed_in": "r²SCAN", "starting_structure": "a calculated one from the Open Quantum Materials Database"}, "ground_state": {"method": "r²SCAN", "program": "dft", "energy_above_hull_meV_per_atom": 108, "magnetic_order": "none"}, "notes_on_the_results": {"notes": ["At Au the isomer shift comes out as +5.43 mm/s.", "By Löwdin's projections, Au's d orbitals hold 9.64 electrons. These counts move charge from anions to cations, so they compare only between sites with like neighbours, and to about 0.03 electron.", "The isomer shift is against a source in Pt, from the density at the nucleus by a straight line that is fitted to the measured shifts of 12 sites. It misses those by nearly a fifth of their range, so the shift isn't given as a value."]}, "run_times": {"this_property": ["r²SCAN single point with electric field gradients, 2 runs (4 atoms, 800 eV cutoff): 43 s (17×17×17 k-mesh) and 95 s (23×23×23 k-mesh) on 4 vCPUs (AMD EPYC).", "r²SCAN single point (4 atoms, 14×14×14 k-mesh): 21 s on 4 vCPUs (AMD EPYC).", "Together these used 11 vCPU-minutes."]}}